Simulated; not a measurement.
{"formula": "K3Co(NO2)6", "space_group": "Fm-3", "property": "band gap under pressure", "method": {"name": "r²SCAN+U (U = 2.3 eV on Co), from cells of slightly less and more volume with the shape and atoms relaxed, at 0 K", "program": "dft", "known_error": "In our tests of r²SCAN on nine mostly stiff crystals without moments, the gap's dE/d ln V was on average 1.0 eV from the measured one and its dE/dP 7 meV per GPa, though a soft crystal's error per GPa can be many times that."}, "notes": ["The remaining notes are on the crystal's structure and ground state.", "In a compound of low-spin Fe, Co or Ni without moments, the gap in r²SCAN+U can be too wide as well as too narrow."], "caution": "Some of these results are doubtful; see the notes after them.", "structure": {"cell": {"a": 10.446}, "sites": [["K", "4a", 0, 0, 0], ["K", "8c", 0.25, 0.25, 0.25], ["Co", "4b", 0.5, 0.5, 0.5], ["N", "24e", 0.3139, 0, 0], ["O", "48h", 0, 0.1024, 0.2547]], "relaxed_in": "r²SCAN+U (U = 2.3 eV on Co)", "starting_structure": "a calculated one from the Materials Project"}, "values": {"gap_slope_with_pressure_meV_per_GPa": -25.4, "gap_slope_with_log_volume_eV": 0.68, "least_direct_gap_slope_with_log_volume_eV": 0.73, "hydrostatic_bulk_modulus_GPa": 26.8}, "ground_state": {"method": "r²SCAN+U", "program": "dft", "energy_above_hull_meV_per_atom": 97, "band_gap_eV": 3.16, "magnetic_order": "none"}, "notes_on_the_results": {"notes": ["With 2% less and more volume (steps of 0.02 in ln V), and the shape and atoms relaxed, the pressure changes by +0.57 and −0.50 GPa, which is a bulk modulus of 26.8 GPa.", "The r²SCAN+U gap changes by −14 meV when squeezed and by +13 meV when stretched, so dE/d ln V is 0.68 eV and dE/dP is −25.4 meV per GPa.", "The least direct gap changes by −16 meV when squeezed and by +13 meV when stretched, so its dE/d ln V is 0.73 eV and its dE/dP is −27.1 meV per GPa.", "A slope of under 1 eV in the volume is within the method's error, so even its sign is unsure."]}, "run_times": {"this_property": ["r²SCAN+U relaxation in a fixed cell, 3 runs (22 atoms, 5×5×5 k-mesh): from 7 s (2 steps) to 11 s (4 steps) on 16 vCPUs (AMD EPYC), summing to 27 s.", "r²SCAN+U single point with band energies, 3 runs (22 atoms, 5×5×5 k-mesh, bands at 9 k-points): 17 to 18 s each on 4 vCPUs (AMD EPYC), summing to 53 s.", "Together these used 11 vCPU-minutes."]}}